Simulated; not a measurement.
{"formula": "Rh3Sn2S2", "space_group": "R-3m", "property": "relaxed structure and formation energy", "method": {"name": "r²SCAN", "program": "dft", "known_error": "On compounds other than oxides and halides in our tests, it missed measured formation enthalpies by 0.06 eV per atom and volumes by 1.6% on average."}, "notes": ["A learned potential took the relaxation's first steps, and DFT finished it. No distortion of lower symmetry was looked for, except any that an order of spins or orbitals brings, so the crystal may be unstable against one.", "The values with spin–orbit coupling rest on a further run, with no atom moved and the spins started along c. All the others leave it out.", "The hull is built from a list of measured and predicted phases of these elements, in the same method. Most of those were relaxed by a learned potential and then loosely by DFT, which in a few left the potential's cell as it was.", "In our tests the cohesive energies of 22 transition metals missed by 0.4 eV per atom on average, and a compound carries its elements' errors in proportion.", "The states at the Fermi level are averaged over about 0.1 eV.", "A label such as Sn1 counts that element's sites, in the structure's order.", "The formation energy is relative to fcc Rh, grey Sn and orthorhombic S₈.", "Our list of phases has no other structure of this formula, so none was compared."], "caution": "Some of these results are doubtful; see the notes after them.", "structure": {"cell": {"a": 5.692, "c": 13.305}, "sites": [["Rh", "9d", 0.5, 0, 0.5], ["Sn", "3a", 0, 0, 0], ["Sn", "3b", 0, 0, 0.5], ["S", "6c", 0, 0, 0.2877]], "relaxed_in": "r²SCAN", "before_relaxation": {"source": "a calculated one from the Materials Project", "space_group": "R-3m", "cell": {"a": 5.695, "c": 13.319}, "sites": [["Rh", "9d", 0.5, 0, 0.5], ["Sn", "3a", 0, 0, 0], ["Sn", "3b", 0, 0, 0.5], ["S", "6c", 0, 0, 0.2876]]}}, "values": {"formation_energy_eV_per_atom": -0.551, "energy_above_hull_meV_per_atom": 15, "cohesive_energy_eV_per_atom": 4.66, "band_gap_eV": 0.0, "states_at_fermi_level_per_eV_per_atom": 0.53, "unenhanced_sommerfeld_coefficient_mJ_per_K2_per_mol_of_atoms": 1.25, "density_g_per_cm3": 8.14, "volume_Å3_per_atom": 17.78, "magnetic_order": "ferromagnetic", "kind_of_order_is_decided_in_this_method": false, "net_moment_μB_per_formula_unit": 0.54, "formation_energy_with_spin_orbit_eV_per_atom": -0.546, "band_gap_with_spin_orbit_eV": 0.0, "states_at_fermi_level_with_spin_orbit_per_eV_per_atom": 0.54, "dimensions_of_bonding": 3, "is_polar": false, "nearest_neighbours_Å": {"Rh–S": 2.3, "Rh–Sn": 2.76, "Sn–S": 2.82}, "neighbours": {"Rh": "2 S at 2.30 Å (180° apart), 4 Sn (2 at 2.76 and 2 at 2.85 Å) and 4 Rh at 2.85 Å", "Sn1": "6 Rh at 2.76 Å", "Sn2": "2 S at 2.82 Å and 6 Rh at 2.85 Å", "S": "3 Rh at 2.30 Å and 1 Sn at 2.82 Å"}, "shortest_distances_of_other_pairs_Å": {"Sn–Sn": 3.96}, "lowest_mixture_of_other_formulas": [{"formula": "RhSn", "space_group": "Pnma", "share_of_atoms": 0.381, "formation_energy_eV_per_atom": -0.488, "structure_is_by_analogy": true}, {"formula": "Rh3S4", "space_group": "C2/m", "share_of_atoms": 0.333, "formation_energy_eV_per_atom": -0.619, "structure_is_from": "the Materials Project"}, {"formula": "RhSnS", "space_group": "P2_1/c", "share_of_atoms": 0.286, "formation_energy_eV_per_atom": -0.608, "structure_is_from": "Alexandria"}], "energy_above_that_mixture_meV_per_atom": 15}, "measured": ["Measured: density 8.243 g/cm³ (trigonal, X-ray density)."], "notes_on_the_results": {"notes": ["The RhSn in the mixture lies 27 meV per atom below a measured form, which is in space group P2_13 (COD 1538742).", "The relaxed crystal is itself among the listed phases, one from the Materials Project, and the Materials Project or the COD lists a sample in its space group.", "The magnetic order is undecided, since the lowest states are too close to rank with confidence. DFT often gives a metal weak moments that the real one lacks, so this one's may not be real."]}, "run_times": {"relaxation_and_ground_state": ["r²SCAN single point, 9 runs (7 atoms): from 6 s (7×7×7 k-mesh, light settings) to 79 s (9×9×9 k-mesh, spin-polarised) on 4 vCPUs, summing to 4.3 min.", "r²SCAN single point, 4 runs (14 atoms, spin-polarised, light settings): from 24 s to 50 s (both of those: 242 k-points) on 16 vCPUs, summing to 2.4 min.", "r²SCAN relaxation (7 atoms, 7×7×7 k-mesh, spin-polarised, 6 steps): 30 s on 16 vCPUs (AMD EPYC).", "r²SCAN single point with band energies (7 atoms, 9×9×9 k-mesh, bands at 189 k-points, spin-polarised): 24 s on 16 vCPUs (AMD EPYC).", "r²SCAN single point with band energies, 2 runs (7 atoms, 9×9×9 k-mesh, spin-polarised): 66 s (bands at 8 k-points) and 78 s (bands at 11 k-points) on 4 vCPUs (Intel Xeon).", "r²SCAN single point with density of states (7 atoms, 175 k-points, 1,400-point k-mesh for the density of states, spin-polarised): 11 s on 16 vCPUs (Intel Xeon).", "r²SCAN+SOC single point with density of states (7 atoms, 175 k-points, 1,400-point k-mesh for the density of states): 41 s on 16 vCPUs (AMD EPYC).", "Together these used 93 vCPU-minutes."]}}